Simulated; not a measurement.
{"formula": "Sr2GaTaO6", "space_group": "Fm-3m", "property": "effective masses", "method": {"name": "r²SCAN without spin–orbit coupling or phonons, as the bare bands' conductivity masses, averaged over each edge's carriers at 300 K", "program": "Our DFT code and BoltzTraP2 26.3.1", "known_error": "In our tests against HSE06 with spin–orbit coupling, r²SCAN's mean masses were 8% off for the electrons of 12 semiconductors and 13% off for the holes of nine, which were mostly too light."}, "notes": ["The distance to the next band is the least at one k-point, among the states within 0.1 eV of the edge.", "Spin–orbit coupling on its heavy atoms can change the masses markedly.", "The remaining notes are on the crystal's structure and ground state.", "A measured crystal that otherwise matches it is reported with a distortion to a lower symmetry, which the calculated one lacks.", "In a wide-gap oxide of Ti, V, Nb, Ta, Mo or W, the gap in r²SCAN is typically 0 to 15% below the measured edge of absorption, by our tests.", "With spin–orbit coupling a gap in r²SCAN is usually too narrow, so it needn't be nearer the real one than the gap without."], "structure": {"cell": {"a": 7.892}, "sites": [["Sr", "8c", 0.25, 0.25, 0.25], ["Ga", "4a", 0, 0, 0], ["Ta", "4b", 0.5, 0.5, 0.5], ["O", "24e", 0.2498, 0, 0]], "relaxed_in": "r²SCAN", "starting_structure": "a calculated one from the Open Quantum Materials Database"}, "values": {"electron_mass_mₑ": 1.5, "electron_density_of_states_mass_mₑ": 3.6, "effective_density_of_conduction_states_at_300_K_per_cm3": 1.7e+20, "conduction_bottom_at": "Γ", "distance_to_the_next_conduction_band_eV": 0.0, "hole_mass_mₑ": 1.9, "hole_density_of_states_mass_mₑ": 5.4, "effective_density_of_valence_states_at_300_K_per_cm3": 3.1e+20, "valence_top_at": "Γ", "distance_to_the_next_valence_band_eV": 0.0}, "ground_state": {"method": "r²SCAN", "program": "our DFT code", "energy_above_hull_meV_per_atom": 0, "magnetic_order": "none"}, "repeats": [{"of": "a calculation of effective masses", "report": ["Carrier masses, on the structure that our DFT code relaxed, by BoltzTraP2 on VASP's bands in r²SCAN without spin–orbit coupling, whose gap is 4.51 eV. They are averaged over the carriers in all of a band edge's valleys at 300 K, with one relaxation time.", "Electrons, whose edge lies at Γ: 1.46 mₑ in all directions. Their density-of-states mass, with all bands and valleys, is 3.65 mₑ. Three bands meet at the edge.", "Holes, whose edge lies at Γ: 1.88 mₑ in all directions. Their density-of-states mass, with all bands and valleys, is 5.40 mₑ. Three bands meet at the edge.", "Each run chooses its own uniform k-mesh, which here has 432 points, so part of any difference from another run may be the mesh's."], "run_times": {"this_calculation": ["BoltzTraP2, band interpolation and Boltzmann transport (10 atoms, 6 bands, 302 irreducible k-points): 18 s on 4 vCPUs (AMD EPYC)."]}}], "notes_on_the_results": {"notes": ["Three bands meet at the conduction bottom.", "Three bands meet at the valence top."]}, "run_times": {"this_property": ["Our DFT code, r²SCAN single point with band energies, 4 runs (10 atoms, 4×4×4 k-mesh): from 5 s (bands at 14 k-points) to 16 s (bands at 169 k-points) on 4 vCPUs (AMD EPYC), summing to 38 s.", "Our DFT code, r²SCAN single point with band energies, 2 runs (10 atoms, 4×4×4 k-mesh, bands at 320 k-points): 8 to 10 s each on 16 vCPUs (AMD EPYC).", "BoltzTraP2, band interpolation and Boltzmann transport (10 atoms, 6 bands, 302 irreducible k-points): 17 s on 4 vCPUs (Intel Xeon).", "Together these used 8.5 vCPU-minutes."]}}